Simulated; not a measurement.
{"formula": "Pt6Cu2In", "space_group": "P4_2/mnm", "property": "optical response and colour of a metal", "method": {"name": "r²SCAN", "program": "dft", "known_error": "In our tests on 21 metals, its reflectance near 633 nm missed the measured one by 4 percentage points in the median, but by 19 to 28 in copper, TiN and AuAl₂, and in an earlier test by 38 in VN."}, "notes": ["The spectrum is that of independent particles, without local fields or spin–orbit coupling. The free electrons' damping isn't calculated, but taken as 0.1 eV. The transitions between bands are smeared by 0.1 eV, and their lifetimes, which would smooth peaks and dips, are left out.", "A reflectance is a flat surface's at normal incidence, and the colour is that of its mirror reflection in daylight. They and ε are means over polarisations. The film is free-standing and has that mean ε, and the sunlight is AM1.5G. The sphere is far smaller than the wavelength, and a value for a range is a mean over photon energy.", "r²SCAN puts the filled d bands of Cu too high, so any transitions from them begin too low, in a true metal by some tenths of an eV.", "The lowest plasmon is taken as the first energy at which ε₁ rises through zero with an ε₂ under 2, or under 5 if that zero is sharp."], "values": {"unscreened_plasma_energy_of_free_electrons_eV": 3.8, "least_unscreened_plasma_energy_over_polarisations_eV": 3.74, "polarisation_of_plasmon_and_onset": "none, as they are those of the mean ε", "lowest_plasmon_eV": null, "interband_onset_eV": null, "reflectance_percent": {"450 nm": 61, "550 nm": 67, "633 nm": 69, "650 nm": 69}, "permittivity_at_633_nm": {"ε1": -14, "ε2": 24}, "interband_ε2": {"0.5 eV": 130, "0.75 eV": 104, "1 eV": 67, "1.25 eV": 48, "1.5 eV": 37, "2 eV": 23, "3 eV": 12, "5 eV": 5.2}, "plasmonic_quality_−ε1/ε2_at_633_nm": 0.57, "colour_CIELAB": {"L*": 86, "a*": 0, "b*": 5, "C*": 5}, "sunlight_absorbed_by_an_opaque_piece_percent": 30, "daylight_through_a_10_nm_film_percent": 20, "width_of_hyperbolic_range_eV": 0.0, "absorption_of_a_small_sphere_in_water_um2_per_um3": {"400 to 700 nm": 15, "700 to 1350 nm": 3.0}, "mean_interband_ε2_from_800_to_2500_nm": 73}, "structure": {"cell": {"a": 8.305, "c": 3.904}, "sites": [["Pt", "4f", 0.3353, 0.3353, 0], ["Pt", "8i", 0, 0.3316, 0], ["Cu", "4g", 0.3254, 0.6746, 0], ["In", "2a", 0, 0, 0]], "relaxed_in": "r²SCAN", "starting_structure": "a calculated one from the Alexandria database"}, "ground_state": {"method": "r²SCAN", "program": "dft", "energy_above_hull_meV_per_atom": 37, "magnetic_order": "none"}, "notes_on_the_results": {"notes": ["The free electrons' plasma energy is 3.80 eV (3.7 across c and 3.9 along c). The mean ε₁ first rises through zero at 5.39 eV, but with an ε₂ of 5.0 that is too damped to count as a plasmon. The mean ε has no plasmon up to 24 eV.", "Up to 8 eV, the mean ε₂ of the transitions between bands has a local peak of 6.1 at 6.6 eV. It is already over 1 at 0.3 eV, the lowest energy that is looked at, so no onset is given.", "At 633 nm, depending on the polarisation, it reflects 67% across c and 73% along c, a contrast of 6 points.", "Between 0.5 and 5 eV, a small sphere of it in water absorbs with its most prominent peak at 4.75 eV, where its cross-section for each volume is 80 μm² per μm³ and ε is −1.2 + 4.9i. The sphere's plasmon needs ε₁ near −3.5 and a small ε₂.", "From 5.15 eV to 5.46 eV, ε₁ is negative for one polarisation and positive for another, and that is the widest of several such stretches. But to count as hyperbolic it has to be larger in size than ε₂ in both, and no such range is 0.05 eV wide. Within that stretch it comes nearest at 5.35 eV, where ε is −0.17 + 5.1i across c and 0.17 + 4.9i along c."]}, "run_times": {"this_property": ["r²SCAN single point with independent-particle optics (18 atoms, 216 k-points, 302 bands, k·p interpolation between the k-points): 7.9 min on 4 vCPUs (Intel Xeon)."]}}